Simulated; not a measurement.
{"formula": "HfRh", "space_group": "Pm-3m", "property": "relaxed structure and ground state", "method": {"name": "PBEsol", "program": "VASP 6.6.1", "in_general": "The crystal is relaxed with density functional theory in VASP, a plane-wave PAW code, using PBEsol, a GGA functional, with spin. DFT starts from a learned potential's guess (PET-MAD or PET-OMat) where that lies near the starting structure, and from the starting structure too where the guess goes far. A few collinear magnetic orders are tried wherever a moment survives, and the relaxation keeps the starting symmetry unless such an order lowers it. All this is at 0 K, for perfectly ordered crystals, without zero-point energy, spin–orbit coupling, a Hubbard U or long-range dispersion forces. VASP gives the energies, forces and stresses, and our own optimiser moves the atoms and the cell, with the stress corrected for the finite cutoff."}, "values": {"volume_Å3_per_atom": 16.84, "density_g_per_cm3": 13.87, "formation_energy_eV_per_atom": -0.828, "band_gap_eV": 0.0, "magnetic_order": "none"}, "structure": {"cell": {"a": 3.229}, "sites": [["Hf", "1a", 0, 0, 0], ["Rh", "1b", 0.5, 0.5, 0.5]], "relaxed_in": "PBEsol", "starting_structure": "a measured one from the Crystallography Open Database", "before_relaxation": {"space_group": "Pm-3m", "cell": {"a": 3.227}, "sites": [["Hf", "1a", 0, 0, 0], ["Rh", "1b", 0.5, 0.5, 0.5]]}}, "measured": ["Measured at an unlisted temperature: a = 3.227 Å (Zeitschrift für Metallkunde 55, 704, 1964; COD 1522742). The relaxed volume is 0.2% larger."], "notes_on_the_results": {"notes": ["Relaxed HfRh: space group Pm-3m, 2 atoms in the primitive cell, 16.84 Å³ per atom, 13.87 g/cm³", "Neighbours: Hf has 8 Rh at 2.80 Å and 6 Hf at 3.23 Å. Rh has 8 Hf at 2.80 Å and 6 Rh at 3.23 Å.", "Formation energy: −0.828 eV per atom, from hcp Hf (space group P6_3/mmc) and fcc Rh (space group Fm-3m).", "Magnetism: no moments. No lower state came from starting with parallel or opposed spins.", "Band gap (PBEsol): none, so it is a metal. The density of states at the Fermi level, averaged over about 0.1 eV, is 0.92 per eV per atom."]}, "run_times": {"this_calculation": ["VASP, PBEsol single point, 9 runs (light settings): from 7 s (2 atoms, 12×12×12 k-mesh) to 61 s (4 atoms, 686 k-points, spin-polarised) on 16 vCPUs, summing to 3.2 min.", "The learned potential PET-OMat, finite-difference Hessian to precondition DFT's relaxation, 2 runs (2 atoms): 8 s each on 4 vCPUs (AMD EPYC).", "VASP, PBEsol relaxation, 2 runs (2 atoms, 3 steps): 23 s (1,372 k-points) and 51 s (3,456 k-points) on 16 vCPUs (AMD EPYC).", "VASP, PBEsol single point with band energies (2 atoms, 1,372 k-points, bands at 140 k-points): 17 s on 16 vCPUs (AMD EPYC).", "Together these used 76 vCPU-minutes."]}}